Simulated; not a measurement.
{"formula": "CaLaAsTe", "space_group": "R3m", "property": "second-order optical susceptibility", "method": {"name": "r²SCAN perturbation theory to third order, for the electrons at low frequency with the ions held, on the structure from r²SCAN+rVV10", "program": "The DFT code, with our own scripts for the figures over directions", "known_error": "In our tests on CdTe, ZnGeP₂, GaAs and ZnO, whose gaps in r²SCAN are under 1.5 eV, the largest entries were 1.2, 1.2, 1.35 and 3.2 times those measured with infrared light (ZnO's by Zu et al., arXiv:2304.14532), and a smaller entry was far rougher."}, "notes": ["The response has local fields but no excitons, and keeps r²SCAN's own gap, which is about 1.2 eV on its k-mesh, though a mesh can miss the band edges.", "d is half of χ⁽²⁾, in Voigt's notation with x along a and z along c. Symmetry, and Kleinman's at low frequency, gives the entries that aren't listed, and all change sign in the inverted crystal.", "A powder's d is Kurtz and Perry's root mean square over orientations, which ignores phase matching. The largest d is a size, without its sign.", "The values leave out spin–orbit coupling.", "The remaining notes are on the crystal's structure and ground state.", "Without spin–orbit coupling, a narrow gap in r²SCAN+rVV10 of a compound of Sb, Te, Hg or Tl can be too wide as well as too narrow.", "With spin–orbit coupling a gap in r²SCAN+rVV10 is usually too narrow, so it needn't be nearer the real one than the gap without."], "structure": {"cell": {"a": 4.428, "c": 21.755}, "sites": [["Ca", "3a", 0, 0, 0], ["La", "3a", 0, 0, 0.4823], ["As", "3a", 0, 0, 0.7434], ["Te", "3a", 0, 0, 0.2449]], "relaxed_in": "r²SCAN+rVV10", "starting_structure": "a calculated one from the Alexandria database"}, "values": {"powder_d_pm_per_V": 9.92, "largest_d_with_pump_and_harmonic_polarised_alike_pm_per_V": 14.2, "light_polarised_for_that_d": "along c", "d_pm_per_V": {"d33": -14.2, "d31": -6.22, "d22": 2.36}, "refractive_indices_for_light_polarised": {"across c": 2.974, "along c": 2.85}, "miller_ratio_pm_per_V": 0.023}, "ground_state": {"method": "r²SCAN+rVV10", "program": "dft", "energy_above_hull_meV_per_atom": 53, "magnetic_order": "none"}, "notes_on_the_results": {"notes": ["Miller's ratio is the powder's d over the cube of the mean linear susceptibility. The run bounds its own numerical error at 0.06 pm/V in an entry of d."]}, "run_times": {"this_property": ["r²SCAN DFPT Raman tensors and χ⁽²⁾ with their ground state (4 atoms, 5×5×5 k-mesh, 12×12×12 k-mesh for the density and further k-points of its own for the field's response): 72 s on 16 vCPUs (AMD EPYC)."]}}